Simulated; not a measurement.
{"formula": "Y(SeO3)F", "space_group": "P2_1/m", "property": "point defect", "of": {"defect": "F on O's site", "site": ["O", "2e", 0.0777, 0.25, 0.4796]}, "method": {"name": "r²SCAN supercell at one k-point, searched from several starting structures in PBEsol, corrected for its size, and set against HSE06's band edges", "program": "VASP 6.6.1, with our DFT code for the band edges and the permittivity, and pydefect 0.10.1 for the correction", "known_error": "This sort of defect wasn't checked systematically, but donors' levels deeper than 0.1 eV were 0.4 eV from measured ones on average, and anion vacancies' 0.6 eV; formation energies were 0.5 eV off for Schottky and Frenkel pairs, nearly all in halides, and a like calculation of neutral oxygen vacancies was 0.8 eV off."}, "notes": ["Charges from +1 to −1 were calculated, in a supercell of 48 atoms whose images lie 9.6 Å apart. There, at one mean-value k-point, away from Γ, VASP relaxed twelve defect structures with PBEsol, and then, with r²SCAN, the best at each charge that the defect held. A relaxation stops, often at its first step in the second functional, once it is predicted to gain under 4 meV more in the first or 8 meV in the second, and that gain is counted. One that runs out of steps may have up to 50 meV left. The size correction (after Kumagai and Oba) uses a static permittivity of 4.9 to 10.1 by axis. Of two sites it is on the one that is lowest at a charge of +1, by 0.13 eV in PBEsol. Its other charges were started only there, and on another site its levels may differ.", "The remaining notes are on the crystal's structure and ground state.", "A real form can lie above another if it is made at high pressure or temperature. DFT can also misrank two forms, as r²SCAN puts rutile above anatase, and hcp Co above bcc.", "The gap in r²SCAN is typically 20 to 30% too narrow, by our tests."], "caution": "Some of these results are doubtful; see the notes after them.", "values": {"host_band_gap_eV": 5.5, "stable_charges": [1, 0, -1], "transition_levels": [{"charges": "+1/0", "above_valence_band_eV": 2.24, "below_conduction_band_eV": 3.26}, {"charges": "0/-1", "above_valence_band_eV": 3.25, "below_conduction_band_eV": 2.25}], "formation_energy_with_fermi_level_at_valence_band_top_eV": {"+1": -0.84, "0": 1.4, "-1": 4.65}, "formation_energy_with_fermi_level_in_mid_gap_eV": 1.4, "growth_for_these_energies": {"favours_the_defect": "most", "chemical_potentials_from_elements_at_0_K_eV": {"F": -2.86, "O": -1.1}, "in_equilibrium_with": ["the phases into which the crystal would decompose, in its place", "O₂ gas at 1000 K and 1 bar", "elemental Se", "solid YF₃ from the Materials Project", "solid Y₃(SeO₃)₄F (structure by analogy)"]}, "opposite_growth": {"chemical_potentials_from_elements_at_0_K_eV": {"F": -3.18, "O": -1.1}, "in_equilibrium_with": ["the phases into which the crystal would decompose, in its place", "O₂ gas at 1000 K and 1 bar", "solid YF₃ from the Materials Project", "solid Y₃O₂F₅ (structure by analogy)"], "adds_to_formation_energy_eV": 0.31}, "unpaired_electrons": {"+1": 0, "0": 1, "-1": 0}, "capture_of_a_carrier": {"charge_before": -1, "captures": "hole", "zero_phonon_line_eV": 3.25, "relaxation_energy_eV": 1.25, "mean_phonon_energy_meV": 60, "huang_rhys_factor": null, "classical_barrier_to_nonradiative_capture_eV": 0.81, "emission_peak_if_radiative_eV": 2.0, "emission_width_at_300_K_eV": 0.71}}, "structure": {"cell": {"a": 4.387, "b": 7.013, "c": 6.562, "beta": 95.62}, "sites": [["Y", "2e", 0.0397, 0.25, 0.1326], ["Se", "2e", 0.8175, 0.25, 0.6486], ["O", "2e", 0.0777, 0.25, 0.4796], ["O", "4f", 0.0564, 0.574, 0.1806], ["F", "2e", 0.5392, 0.25, 0.1412]], "relaxed_in": "r²SCAN", "starting_structure": "a calculated one from the Materials Project"}, "ground_state": {"method": "r²SCAN", "program": "our DFT code", "energy_above_hull_meV_per_atom": 11, "magnetic_order": "none"}, "notes_on_the_results": {"notes": ["Aligned by the mean electrostatic potential, HSE06's valence-band top lies 0.60 eV below r²SCAN's, and its conduction-band bottom 0.46 eV above r²SCAN's, whose gap is 4.44 eV with the supercell's settings. Unless it is said below, a deep level stays put while those edges move, so its depth changes by that edge's shift.", "At a charge of +1, it has 1 Se at 1.88 Å and 1 Y at 2.37 Å, where O had 1 Se at 1.67 Å and 1 Y at 2.27 Å. At a charge of 0, with one unpaired electron and 60% of the atoms' spin on one Se, it has 1 Y at 2.10 Å and 1 Se at 2.55 Å, where O had 1 Se at 1.67 Å and 1 Y at 2.27 Å, and lies 0.4 Å off the site. At a charge of −1, it has 1 Y at 2.08 Å, where O had 1 Se at 1.67 Å and 1 Y at 2.27 Å (of which 1 Se is now 3.29 Å away), and lies 1.2 Å off the site.", "These energies put the crystal 11 meV per atom above its competing phases of other formulas, which is within the functional's error, so it is taken as level with them, which narrows the chemical potentials' range or fixes them.", "At a charge of −1 the defect can capture a hole from the valence-band top, which frees 3.25 eV. The atoms then move, by 5.3 amu^½ Å in mass-weighted distance, and give 1.25 eV to phonons, so the emission peaks at 2.00 eV. Of that relaxation, 0.44 eV is the correction for the cell's size, mostly for the ions' polarisation beyond it. The motion and its forces are only those within the cell. By the forces that set off that motion, the phonons' mean energy is 60 meV, and so the Huang–Rhys factor is 21. That makes the band 0.64 eV wide at half its height in the cold, and 0.71 eV at 300 K. The two states' parabolas cross 0.81 eV up, which is the classical barrier to capture without light. Any error in HSE06's gap passes into these energies. Stiff modes rule the phonons' mean energy, and far softer ones the atoms' motion, so that Huang–Rhys factor can't be trusted. The hole is taken from its band's edge, though by this method it first traps itself in this crystal, by 0.65 eV, which would lower the zero-phonon line by as much. In our tests in GaN, this method's emission peaks were 0.15 to 0.9 eV too low.", "F₂ and O₂ are taken as no richer than at 1000 K and 1 bar, and all else is at 0 K. With the Fermi level less than 0.84 eV above the valence-band top, or less than 0.85 eV below the conduction-band bottom, its energy is below zero, so it would form until it had pushed the Fermi level back.", "Only the nearest neighbours are listed, so longer bonds may be left out. HSE06 often makes so wide a gap too narrow, by a few tenths of an eV or, in the widest, by over 2 eV, so levels may lie further from one edge or both than is given, and one just inside the true gap may be missed. The edges' error also passes into the formation energies of charged states, and of those with a shallow or localised carrier.", "The remaining notes are on the crystal's structure and ground state.", "Another structure of this formula, one from the Materials Project in space group P2_1/c, lies 7 meV per atom below the crystal."]}, "run_times": {"this_property": ["Our DFT code, r²SCAN single point (12 atoms, 48 k-points): 6 s on 4 vCPUs (Intel Xeon 6975P-C).", "Our DFT code, HSE06 single point with band energies (12 atoms, 24 k-points, bands at 3 k-points): 42 s on 16 vCPUs (Intel Xeon).", "Our DFT code, r²SCAN single point with band energies (12 atoms, 84 k-points, bands at 4 k-points): 10 s on 4 vCPUs (Intel Xeon 6975P-C).", "Our DFT code, r²SCAN DFPT Γ-point phonons, permittivity and Born charges with their ground state (12 atoms, 48 k-points, further k-points of its own for the field's response): 40 s on 4 vCPUs (AMD EPYC 9R45).", "pydefect, finite-size charge corrections, 12 runs: 2 to 3 s each on 4 vCPUs, summing to 26 s.", "Its runs, timed or not, include those on the perfect crystal, and any on an element, but not those behind its hull of competing phases."]}}